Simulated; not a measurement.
{"formula": "C5H6MnN2O6", "space_group": "P2_1/c", "property": "refractive index and optical absorption", "method": {"name": "r²SCAN+U+rVV10 by independent particles, moved to HSE06's gap, without excitons, local fields, phonons or spin–orbit coupling", "program": "dft", "known_error": "We have no test on magnets, and in our tests on 54 other crystals with direct gaps over 1.2 eV, it missed the refractive index measured below the gap by 3% on average."}, "notes": ["In a magnet one shift for all transitions is crude, and those within an ion's own shell, which colour many such crystals, are missing. Local fields would lower the index and the absorption most for light polarised perpendicular to its chains.", "The onsets share the error of HSE06's gap. We have no test on such salts of divalent manganese, and in our tests on ten ionic halides without moments, to which it gave 4 to 6 eV, HSE06 was 1.1 to 2.6 eV narrower than the measured band gap.", "Coordinates of k are in the reciprocal axes of the conventional cell.", "The remaining notes are on the crystal's structure and ground state.", "In our tests on oxides of divalent Mn or Ni, the gap in r²SCAN with a U was mostly too narrow, by up to 1.8 eV.", "r²SCAN+U+rVV10 can choose the wrong magnetic order, or give one to a crystal that really has none."], "values": {"refractive_index_at_long_wavelengths": 1.71, "electronic_permittivity": 2.92, "refractive_index_at_589_nm": 1.74, "refractive_index_at_589_nm_by_polarisation": {"at 14° from a": 1.53, "along b": 1.83, "at 16° from c": 1.85}, "birefringence_at_long_wavelengths": 0.293, "birefringence_at_589_nm": 0.324, "abbe_number": 30, "onset_of_direct_absorption_at_1_per_μm_eV": 4.05, "onset_above_band_gap_eV": 0.03, "onset_of_direct_absorption_at_10_per_μm_eV": 5.19, "direct_absorption_at_589_nm_per_μm": 0, "efficiency_of_an_ideal_solar_cell_0.5_μm_thick_by_direct_absorption_percent": 0.0}, "structure": {"cell": {"a": 6.304, "b": 6.07, "c": 19.843, "beta": 91.52}, "sites": [["Mn", "4e", 0.0769, 0.1604, 0.2993], ["C", "4e", 0.1014, 0.6482, 0.3473], ["C", "4e", 0.1763, 0.5136, 0.4052], ["C", "4e", 0.2167, 0.5611, 0.4733], ["C", "4e", 0.2853, 0.1372, 1.001], ["C", "4e", 0.3473, 0.21, 0.0701], ["O", "4e", 0.0514, 0.5393, 0.2941], ["O", "4e", 0.0939, 0.6476, 0.8533], ["O", "4e", 0.2572, 0.6809, 0.1683], ["O", "4e", 0.3369, 0.0733, 0.1174], ["O", "4e", 0.3731, 0.1782, 0.2488], ["O", "4e", 0.4036, 0.0917, 0.5759], ["N", "4e", 0.2185, 0.1988, 0.8923], ["N", "4e", 0.2826, 0.2137, 0.4503], ["H", "4e", 0.1966, 0.7151, 0.4995], ["H", "4e", 0.2846, 0.6813, 0.6437], ["H", "4e", 0.3068, 0.5623, 0.1381], ["H", "4e", 0.3518, 0.0613, 0.4508], ["H", "4e", 0.3832, 0.1483, 0.2002], ["H", "4e", 0.5138, 0.1743, 0.2707]], "relaxed_in": "r²SCAN+U+rVV10 (U = 1.7 eV on Mn)", "starting_structure": "a measured one from the Crystallography Open Database"}, "ground_state": {"method": "r²SCAN+U+rVV10", "program": "dft", "energy_above_hull_meV_per_atom": 146, "magnetic_order": "antiferromagnetic"}, "notes_on_the_results": {"notes": ["Every transition is moved up by 1.16 eV, which makes the least direct gap 4.02 eV, as in HSE06. That is also its band gap.", "The transition across r²SCAN+U+rVV10's least direct gap, at the zone-boundary point k = (0.5, 0, 0), is weak: its Kane energy 2|p|²/m is 0.04 eV, as a mean over polarisations. The first transition at that point whose mean Kane energy is 1 eV or more lies 1.69 eV higher.", "Some polarisation reaches 1 per μm at 4.03 eV, and at 4.32 eV all of them do, a spread of 0.29 eV. The first polarisation lies at 40° from c and the last at 39° from a, 90° apart. In between, the strongest absorption falls back to 0.62 per μm, at 4.24 eV.", "Up to 11 eV, the mean ε₂, smoothed by 0.1 eV, has peaks of 0.21 at 4.3 eV, 1.5 at 5.3 eV, 4.0 at 6.5 eV and 2.4 at 9.8 eV."]}, "run_times": {"this_property": ["HSE06 single point with band energies (80 atoms, 12 k-points, bands at 6 k-points, spin-polarised): 93 s on 32 vCPUs (AMD EPYC).", "r²SCAN+U+rVV10 single point with independent-particle optics (80 atoms, 50 k-points, 381 bands, k·p interpolation between the k-points, spin-polarised): 4.9 min on 16 vCPUs (AMD EPYC).", "r²SCAN+U+rVV10 single point with independent-particle optics (80 atoms, 50 k-points, 1 k-point for the optics, 130 empty bands, spin-polarised): 5.6 min on 16 vCPUs (AMD EPYC).", "Together these used 3.6 vCPU-hours."]}}